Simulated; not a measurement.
{"formula": "Sr2CoPN", "space_group": "P2_1/m", "property": "refractive index and optical absorption", "method": {"name": "r²SCAN by independent particles, moved to HSE06's gap, without excitons, local fields, phonons or spin–orbit coupling", "program": "dft", "known_error": "We have no test on magnets, and in our tests on 54 other crystals with direct gaps over 1.2 eV, it missed the refractive index measured below the gap by 3% on average."}, "notes": ["HSE06 can open a false gap in a magnetic chalcogenide, pnictide or intermetallic compound of V, Cr, Fe, Co or Ni that is really a metal, or make a real gap far too wide: in one of our tests three times the measured one.", "The onsets share the error of HSE06's gap. In our tests on 44 magnetic insulators of 3d metals, HSE06 missed the measured gap, mostly an edge of absorption, by 0.7 eV on average, and was usually too wide.", "The remaining notes are on the crystal's structure and ground state.", "r²SCAN's large moments can open a gap in a chalcogenide or pnictide of Fe, Co or Ni that is really a metal, as FeSe is, though a real gap may also be over twice as wide.", "r²SCAN can choose the wrong magnetic order, or give one to a crystal that really has none.", "r²SCAN puts the magnetic metals Cr, Fe and Co too low in energy beside many of their compounds, so this crystal's energy above the hull may be too high."], "caution": "Some of these results are doubtful; see the notes after them.", "values": {"refractive_index_at_long_wavelengths": 2.81, "electronic_permittivity": 8.07, "refractive_index_at_589_nm": 3.78, "refractive_index_at_589_nm_by_polarisation": {"along c": 2.74, "perpendicular to the bc plane": 3.27, "along b": 5.32}, "birefringence_at_long_wavelengths": 0.952, "birefringence_at_589_nm": 2.588, "abbe_number": null, "onset_of_direct_absorption_at_1_per_μm_eV": 2.07, "onset_above_band_gap_eV": 0.08, "onset_of_direct_absorption_at_10_per_μm_eV": 2.24, "direct_absorption_at_589_nm_per_μm": 3.6, "efficiency_of_an_ideal_solar_cell_0.5_μm_thick_by_direct_absorption_percent": 20.2}, "structure": {"cell": {"a": 6.479, "b": 3.912, "c": 8.83, "beta": 109.77}, "sites": [["Sr", "2e", 0.1998, 0.25, 0.3836], ["Sr", "2e", 0.2238, 0.25, 0.9713], ["Co", "2e", 0.5208, 0.25, 0.7506], ["P", "2e", 0.6724, 0.25, 0.2977], ["N", "2e", 0.8099, 0.25, 0.8259]], "relaxed_in": "r²SCAN", "starting_structure": "a calculated one from the Alexandria database"}, "ground_state": {"method": "r²SCAN", "program": "dft", "energy_above_hull_meV_per_atom": 60, "magnetic_order": "antiferromagnetic"}, "notes_on_the_results": {"notes": ["Every transition is moved up by 1.25 eV, which makes the least direct gap 2.07 eV, as in HSE06. The band gap in HSE06 is 1.99 eV, and without phonons nothing is absorbed between the two.", "The transition across r²SCAN's least direct gap is weak: its Kane energy 2|p|²/m is 0.15 eV, as a mean over polarisations. That is summed over the 2 transitions within about 0.03 eV of the lowest. The first transition at that point whose mean Kane energy is 1 eV or more lies 2.94 eV higher.", "Some polarisation reaches 1 per μm at 2.07 eV, and at 2.18 eV all of them do, a spread of 0.11 eV. The first polarisation lies at 10° from b and the last at 6° from c, 89° apart.", "Up to 9 eV, the mean ε₂, smoothed by 0.1 eV, has peaks of 16 at 2.6 eV and 7.8 at 4.9 eV.", "Light of 589 nm lies above the direct gap, so the index there is the real part of a complex one, which we haven't tested and which can change fast with the wavelength. The mean index rises by 0.5648 from 656 to 486 nm, for an Abbe number of 4.9, which doesn't count, since the crystal absorbs at or near those wavelengths.", "The mean indices, the absorption, its onsets and the efficiency are from n and k averaged over the three principal polarisations, whose permittivities are the eigenvalues of the complex tensor. The electronic permittivity is the mean of those eigenvalues in the static limit, and so needn't be the mean index squared. At 589 nm the three polarisations have indices of 2.74, 3.28 and 5.32, and coefficients 4πk/λ of 0.18, 0.87 and 9.8 per μm. The onsets that are given for single polarisations are for linear ones, which needn't be these. Where the polarisations differ much, a real film or powder can be far from their mean, depending on its grains' size and orientation.", "Sunlight (AM1.5G) offers 14.8 mA/cm² above the band gap of 1.99 eV, of which a film 500 nm thick on a mirror, with no reflection at its front, absorbs 13.0 by direct transitions. With only the radiative loss of a perfect absorber with that gap, a film's efficiency would be 20.2%. That is as uncertain as the absorption near the edge.", "The shift exceeds the gap that it corrects, so the strength of the absorption near the edge is uncertain. Where that absorption is strong, the index is uncertain too, even at long wavelengths. In a magnet one shift for all transitions is crude, and those within an ion's own shell, which colour many such crystals, are missing. Its magnetic order, with its orbitals, has less symmetry than the given structure, and so adds to any difference between polarisations. Domains, or warmth, would average that part out."]}, "run_times": {"this_property": ["HSE06 single point with band energies (20 atoms, 24 k-points, bands at 10 k-points, spin-polarised): 2.1 min on 16 vCPUs (Intel Xeon).", "r²SCAN single point with independent-particle optics (20 atoms, 96 k-points, 48-point k-mesh for the optics, 234 bands, k·p interpolation between the k-points, spin-polarised): 5.8 min on 16 vCPUs (Intel Xeon).", "r²SCAN single point with independent-particle optics (20 atoms, 96 k-points, 1 k-point for the optics, 89 empty bands, spin-polarised): 2.2 min on 16 vCPUs (Intel Xeon).", "Together these used 2.7 vCPU-hours."]}}